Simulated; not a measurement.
{"formula": "Sr2NiTeO6", "space_group": "I4/m", "property": "band gap and magnetic moments under pressure", "method": {"name": "r²SCAN+U (U = 2.4 eV on Ni), from cells of slightly less and more volume with the shape and atoms relaxed, at 0 K", "program": "dft", "known_error": "In our tests of r²SCAN on nine mostly stiff crystals without moments, the gap's dE/d ln V was on average 1.0 eV from the measured one and its dE/dP 7 meV per GPa, though a soft crystal's error per GPa can be many times that, and those tests say nothing of a magnet's slopes."}, "notes": ["The slopes leave out spin–orbit coupling, which can change them.", "The remaining notes are on the crystal's structure and ground state.", "In our tests on oxides of divalent Mn or Ni, the gap in r²SCAN with a U was mostly too narrow, by up to 1.8 eV.", "r²SCAN+U can choose the wrong magnetic order, or give one to a crystal that really has none."], "caution": "Some of these results are doubtful; see the notes after them.", "values": {"gap_slope_with_pressure_meV_per_GPa": null, "gap_slope_with_log_volume_eV": null, "least_direct_gap_slope_with_log_volume_eV": null, "log_moment_slope_with_log_volume": 0.02, "hydrostatic_bulk_modulus_GPa": 144}, "structure": {"cell": {"a": 5.559, "c": 8.035}, "sites": [["Sr", "4d", 0, 0.5, 0.25], ["Ni", "2a", 0, 0, 0], ["Te", "2b", 0, 0, 0.5], ["O", "4e", 0, 0, 0.2603], ["O", "8h", 0.2179, 0.3005, 0]], "relaxed_in": "r²SCAN+U (U = 2.4 eV on Ni)", "starting_structure": "a calculated one from the Materials Project"}, "ground_state": {"method": "r²SCAN+U", "program": "dft", "energy_above_hull_meV_per_atom": 0, "band_gap_eV": 2.96, "band_gap_with_spin_orbit_eV": 2.96, "magnetic_order": "antiferromagnetic"}, "notes_on_the_results": {"notes": ["With 2% less and more volume (steps of 0.02 in ln V), and the shape and atoms relaxed, in the same magnetic order, the pressure changes by +3.01 and −2.74 GPa, which is a bulk modulus of 144 GPa. Each 1% of volume changes a by 0.34% and c by 0.33%.", "The r²SCAN+U gap changes by +53 meV when squeezed and by −129 meV when stretched. Those make no single slope. The squeezed side alone gives a dE/d ln V of −2.67 eV and the stretched side −6.46, and neither counts as a result.", "The least direct gap changes by +53 meV when squeezed and by −129 meV when stretched. Those make no single slope. The squeezed side alone gives a dE/d ln V of −2.67 eV and the stretched side −6.46, and neither counts as a result.", "The integral of the spin density's size, which is 0.20 μB per atom, changes by −0.04% when squeezed and by +0.03% when stretched, so d ln m/d ln V is 0.02.", "Its elastic constants didn't settle whether the structure is mechanically stable, and these results are for it with its symmetry kept."]}, "run_times": {"this_property": ["r²SCAN+U relaxation in a fixed cell, 5 runs (20 atoms, 150 k-points, spin-polarised): from 15 s (1 step) to 29 s (3 steps) on 16 vCPUs (AMD EPYC), summing to 1.8 min.", "r²SCAN+U single point with band energies, 3 runs (20 atoms, 150 k-points, spin-polarised): from 15 s (bands at 29 k-points) to 21 s (bands at 30 k-points) on 16 vCPUs (AMD EPYC), summing to 57 s.", "Together these used 44 vCPU-minutes."]}}